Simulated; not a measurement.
{"fragment": "SiH3N(CH3)2", "formula": "SiC2H9N", "covered_by": "N(CH3)2*, 4 in the cell, or 4.1 a nm²", "face": "CsCl-type RuSi(110)", "about": "Part of a network of reactions for the thermal atomic layer deposition of RuSi on itself. The slab was cut from the crystal at rev-vdW-DF2's lattice (a = 2.931 Å), and is 6.3 Å thick, with its lowest 50% of atoms held and Ru and Si outermost. In rev-vdW-DF2 it had the lowest surface energy of 8 endings of 5 low-index faces that aren't polar, each in its smallest cell, at chemical potentials midway between those of the film's equilibria with its two neighbouring solids. In rev-vdW-DF2's tests of this slab with Cl, CO and an adatom, a finer k-mesh than the energies' moved an energy of adsorption by up to 0.03 eV (1.5%), a wider cell (where the site was the same) by 0.02 eV (1.1%), and more held layers by 0.04 eV (2.2%), where the percentages are of those energies' mean size. The film is taken to be this form of the crystal, though it may grow in another, or be amorphous.", "method": "Plane-wave PAW DFT in our DFT code. rev-vdW-DF2 made the structures and vibrations, from starts that learned potentials proposed, and r²SCAN+rVV10, optB88-vdW and RPBE are single points on those structures. optB88-vdW is close kin to rev-vdW-DF2, so their agreement shows little. RPBE has no dispersion, so it binds large fragments too weakly, to the slab and to each other. A star marks what is adsorbed. Energies are electronic, with no zero-point energy unless they say so. PET-MAD ran with D3 dispersion. The slab is Ru32Si32, with its lowest 32 atoms held, in a cell of 0.97 nm² by 27.5 Å, with a dipole correction. Its k-mesh is 2×2 shifted for structures and 3×3 for energies, which are extrapolated from a Gaussian smearing of 0.2 eV. Each energy had a search for lower electronic states. rev-vdW-DF2's also tested for a magnet, and the other methods have spin only where it found one. In a bond or a structure the slab's atoms are marked (s) and the layer's (l), and z is from the slab's highest atom under the layer alone. Atoms count as bonded within 1.22 times the sum of their covalent radii plus 0.1 Å, and hollows of different stacking aren't told apart. Wavenumbers are with the slab held still, so by the reduced mass the stretch of a bond to one of its atoms is too low, by up to about half where that atom is much the lighter. The layer is held still too, so the stretch of a heavy atom's bond to one of its light atoms can be several times too low. The layer's copies are spectators, and whatever the equation names is added to them. Every structure has that same count, which stay whole on the slab but are arranged anew, and its energy is taken against the layer alone, as its own search arranged it, which needn't be the lowest way. What is added can squeeze the spectators into the rest of a small cell, which can cost more than on a wide face at this coverage. Only a metal atom that is added, bare or in a complex, may bond to spectators, and not if one of its ligands is their like. Any other bond to one counts as another species, and so as another step. Whether such a layer would form, or last at a process's temperature, isn't tested here.", "the_layer_alone_in_rev-vdW-DF2": {"copies_by_their_bonds": {"N to 1 Ru and 1 Si": 4}}, "known_errors": ["Against 9 binding energies of H, O and small molecules on Ru, Rh and Ir, derived from measurements, the mean absolute error was 0.33 eV (29% of the mean size) in rev-vdW-DF2, 0.49 (43%) in r²SCAN+rVV10, 0.33 (29%) in optB88-vdW and 0.29 (25%) in RPBE. In rev-vdW-DF2, all of them were too strong. RPBE's error is mostly that of NH₃ and two alkanes, which it binds too weakly or not at all. In rev-vdW-DF2, 7 differences between them of over 0.2 eV (0.61 on average) were 25% off, and 100% had the right sign. So rev-vdW-DF2 missed our pass mark (0.2 eV and 25%, with differences under 50% off and 85% right in sign). Trends between faces are barely tested. No measured case had a halogen, a precursor or a large ligand, or was on Mo or a compound.", "That check is of clean faces. Among spectators only two values were checked, water's binding among O on Ru and CO's barrier to burning among O on Rh (with 0.44 of a layer, against the measured 0.5), and the mean absolute error was 0.18 eV (20% of the mean size) in rev-vdW-DF2, 0.33 (37%) in r²SCAN+rVV10, 0.18 (21%) in optB88-vdW and 0.27 (30%) in RPBE. These are too few for a pass.", "A lower arrangement may exist. A fragment that is no step's reactant has seldom had such a start.", "Of 161 random states and tops on covered faces, a search twice as long from another seed found one lower by over 0.1 eV for 29 (18%), by 1.12 eV at most, and only a higher one for 25. It found one for 1 of the 2 that had none.", "In 14 random cases with no spin in the narrower cells, VASP's r²SCAN+rVV10 gave the saddles' heights over their two ends within 0.008 eV of this program's on average (1.0% of their mean size), and 0.04 eV at worst."], "search": "The learned potential PET-MAD relaxed 56 starts, and then 32 changes to the lowest. The starts brought the free molecule down onto the layer or into a hole in it, or took its poses from the clean face, so a lower form may lie behind a barrier. Some were set aside, as it broke up (5 starts). Another learned potential relaxed the lowest again. DFT relaxed 5 of the proposed structures. The given state is from one that was taken from the path of a step.", "reaction": "SiH3N(CH3)2(g) → SiH3N(CH3)2*", "its_energy_eV": {"covered": {"rev-vdW-DF2": -0.88, "r²SCAN+rVV10": -1.09, "optB88-vdW": -0.9, "RPBE": 0.83, "range": "1.92 eV, 208% of their mean size (0.21 eV without RPBE)", "signs": "differ, but only by RPBE's"}, "clean": {"rev-vdW-DF2": -2.11, "r²SCAN+rVV10": -2.32, "optB88-vdW": -1.94, "RPBE": -0.89}}, "rise_from_the_clean_face_eV": {"rev-vdW-DF2": 1.23, "r²SCAN+rVV10": 1.23, "optB88-vdW": 1.04, "RPBE": 1.71, "range": "0.67 eV, 51% of their mean size (0.19 eV without RPBE)", "signs": "agree"}, "entrance": "PET-MAD pressed the molecule through the layer onto the slab and lifted it off in several ways, and DFT relaxed only the highest point of the lowest one or two, with the height of its centre held and springs that keep its bonds from stretching far, which can raise it. A point whose layer then moved by over 0.8 Å is passed over, so the easiest way in may be lower. It lay 5.5 Å from the slab, and at 0.18 eV against the free molecule in rev-vdW-DF2. It was still 1.3 Å above the layer there, so that energy probably comes from bending the molecule or rearranging the layer, which weren't told apart. It may be a real cost of getting ready to bind, or may be the search's. The layer moved by up to 0.5 Å in that relaxation, so a point further in may lie higher.", "in_rev-vdW-DF2": {"bonded": "Si to 2 Ru; H to 1 Ru (×2)", "bonded_on_the_clean_face": "N to 1 Si; Si to 2 Ru and 1 Si; H to 1 Ru (×2)", "bonds_to_the_slab_Å": {"Si10–Ru(s)": [2.4, 2.42], "H11–Ru(s)": [1.67], "H12–Ru(s)": [1.65]}, "own_bonds_Å": {"C1–N5": 1.45, "N5–C6": 1.45, "N5–Si10": 1.75, "Si10–H11": 1.85, "Si10–H12": 1.87, "Si10–H13": 1.5}, "bader_charge_e": 0.05, "bader_charges_e": {"C1": 0.35, "N5": -1.42, "C6": 0.35, "Si10": 2.05}, "work_function_eV": {"the_layer_alone": 2.95, "with_it": 3.33}, "wavenumbers_cm-1": "66 80 122 127 164 211 226 256 297 370 409 413 435 640 696 724 837 917 982 1059 1082 1124 1175 1267 1392 1417 1420 1427 1445 1467 1765 1879 2119 2837 2857 2882 2908 2977 2997", "to_the_nearest_spectators_Å": ["H13–H(l) 1.99", "H12–H(l) 2.13", "H13–H(l) 2.14"], "structure_Å": "C1 0.00 0.00 3.14; H2 0.05 -0.53 2.18; H3 1.03 0.25 3.44; H4 -0.40 -0.69 3.91; N5 -0.82 1.19 3.04; C6 -0.82 1.97 4.26; H7 -1.16 1.35 5.12; H8 0.19 2.34 4.51; H9 -1.49 2.83 4.18; Si10 -1.67 1.78 1.63; H11 -0.70 3.33 1.31; H12 -2.23 0.04 1.30; H13 -2.72 2.56 2.37; Ru(s) -0.69 2.86 -0.30; Ru(s) -2.50 0.54 -0.25; H(l) -2.63 4.55 2.40; H(l) -2.68 -1.40 2.81; H(l) -4.54 3.67 2.22"}, "doubts": ["Some of these results are doubtful; see the notes after them."], "notes_on_the_results": {"doubts": ["SiH3N(CH3)2*, with the layer, moves an atom of the slab by about 1.0 Å, so it doesn't simply lie on the face as that was cut.", "SiH3N(CH3)2* has a pose 0.12 eV lower in rev-vdW-DF2 that counts as broken, though its Si–H distance is only 1.92 Å, so its energy depends on where a bond is taken to end.", "In rev-vdW-DF2 3 of 5 starts of SiH3N(CH3)2* didn't stay as they were. The lowest of those became SiH2N(CH3)2* + H*, 0.12 eV below the given state, which may be short-lived.", "On PET-MAD 52 of 112 starts of SiH3N(CH3)2* on the clean face broke up, so it may split as it lands. Its state is only the lowest that stayed whole."]}, "run_times": ["a search for a fragment's layers with the learned potential PET-MAD (136 atoms): 4,438 s on 16 vCPUs (AMD EPYC).", "anneals by molecular dynamics, and relaxations with a learned potential, and not DFT (100 atoms): 91 s on one shared H100.", "relaxations with a learned potential, and not DFT, 2 runs (100 to 113 atoms): 1 to 3 s each on one shared H100.", "rev-vdW-DF2 relaxation of a slab in our DFT code, 10 runs (100 to 113 atoms): 87 to 661 s each on 16 vCPUs (AMD EPYC, Intel Xeon).", "rev-vdW-DF2 single point on a slab in our DFT code, with a search for lower electronic states, 5 runs (100 to 113 atoms): 36 to 470 s each on 16 vCPUs (AMD EPYC, Intel Xeon).", "a search for a fragment's poses with the learned potential PET-MAD (77 atoms): 728 s on 16 vCPUs (AMD EPYC).", "a search for a fragment's poses among spectators with the learned potential PET-MAD (113 atoms): 1,373 s on 16 vCPUs (Intel Xeon).", "r²SCAN+rVV10 single point on a slab in our DFT code, with a search for lower electronic states, 3 runs (100 to 113 atoms): 127 to 227 s each on 16 vCPUs (AMD EPYC, Intel Xeon).", "optB88-vdW single point on a slab in our DFT code, with a search for lower electronic states, 3 runs (100 to 113 atoms): 34 to 99 s each on 16 vCPUs (AMD EPYC, Intel Xeon).", "RPBE single point on a slab in our DFT code, with a search for lower electronic states, 3 runs (100 to 113 atoms): 44 to 74 s each on 16 vCPUs (Intel Xeon).", "rev-vdW-DF2 force constants of an adsorbate by finite differences in our DFT code, 3 runs (113 atoms): 419 to 647 s each on 16 vCPUs (Intel Xeon).", "rev-vdW-DF2 relaxation with a molecule's height held in our DFT code, with the learned potential PET-MAD choosing the steps (113 atoms): 164 s on 16 vCPUs (Intel Xeon)."]}